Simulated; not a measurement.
{"formula": "Na6TlSb4", "space_group": "C2/c", "property": "relaxed structure and formation energy", "method": {"name": "r²SCAN+rVV10", "program": "dft"}, "notes": ["The values with spin–orbit coupling rest on a further run, with no atom moved. All the others leave it out.", "The hull is built from a list of measured and predicted phases of these elements, in the same method. Most of those were relaxed by a learned potential and then loosely by DFT, which in a few left the potential's cell as it was.", "Without spin–orbit coupling, which lowers free atoms of Tl, Pb, Bi and Po, the cohesive energy is too high.", "A label such as Na1 counts that element's sites, in the structure's order.", "The formation energy is relative to bcc Na, hcp Tl and rhombohedral Sb.", "Our list of phases has no other structure of this formula, so none was compared."], "caution": "Some of these results are doubtful; see the notes after them.", "structure": {"cell": {"a": 14.646, "b": 10.596, "c": 17.663, "beta": 113.22}, "sites": [["Na", "8f", 0.0219, 0.1199, 0.0679], ["Na", "8f", 0.077, 0.3522, 0.5973], ["Na", "8f", 0.1101, 0.3648, 0.2308], ["Na", "8f", 0.1191, 0.1146, 0.7437], ["Na", "8f", 0.1905, 0.3344, 0.0491], ["Na", "8f", 0.1929, 0.1268, 0.4003], ["Tl", "8f", 0.0856, 0.3698, 0.8288], ["Sb", "8f", 0.0851, 0.1322, 0.915], ["Sb", "8f", 0.1031, 0.3929, 0.4296], ["Sb", "8f", 0.2078, 0.0929, 0.5965], ["Sb", "8f", 0.2385, 0.117, 0.2206]], "relaxed_in": "r²SCAN+rVV10", "before_relaxation": {"source": "a measured one from the Crystallography Open Database", "space_group": "C2/c", "cell": {"a": 15.154, "b": 10.401, "c": 17.413, "beta": 113.57}, "sites": [["Na", "8f", 0.0261, 0.1421, 0.0824], ["Na", "8f", 0.0612, 0.3662, 0.5887], ["Na", "8f", 0.1116, 0.3805, 0.2348], ["Na", "8f", 0.117, 0.0946, 0.7406], ["Na", "8f", 0.1948, 0.3383, 0.0547], ["Na", "8f", 0.2035, 0.1429, 0.4031], ["Tl", "8f", 0.0912, 0.3587, 0.8254], ["Sb", "8f", 0.084, 0.1198, 0.918], ["Sb", "8f", 0.0964, 0.4, 0.4231], ["Sb", "8f", 0.1959, 0.0571, 0.5823], ["Sb", "8f", 0.2473, 0.1471, 0.2331]]}}, "values": {"formation_energy_eV_per_atom": -0.39, "energy_above_hull_meV_per_atom": 61, "cohesive_energy_eV_per_atom": 2.24, "band_gap_eV": 0.0, "states_at_fermi_level_per_eV_per_atom": 0.06, "unenhanced_sommerfeld_coefficient_mJ_per_K2_per_mol_of_atoms": 0.15, "density_g_per_cm3": 4.37, "volume_Å3_per_atom": 28.63, "magnetic_order": "none", "formation_energy_with_spin_orbit_eV_per_atom": -0.394, "band_gap_with_spin_orbit_eV": 0.0, "states_at_fermi_level_with_spin_orbit_per_eV_per_atom": 0.06, "dimensions_of_bonding": 3, "is_polar": false, "nearest_neighbours_Å": {"Tl–Tl": 2.92, "Tl–Sb": 2.94, "Sb–Sb": 2.99, "Na–Sb": 3.11, "Na–Tl": 3.14}, "neighbours": {"Na1": "6 Sb at 3.17 to 3.48 Å and 6 Na at 3.38 to 3.79 Å", "Na2 and Na3": "1 Tl at 3.14 to 3.39 Å, 5 Sb at 3.16 to 3.67 Å and 6 Na at 3.36 to 3.95 Å", "Na4": "5 Sb at 3.13 to 3.44 Å, 1 Tl at 3.22 Å and 6 Na at 3.49 to 3.82 Å", "Na5": "4 Sb (2 at 3.11, 1 at 3.51 and 1 at 3.65 Å), 7 Na at 3.41 to 3.95 Å and 2 Tl at 3.60 and 3.81 Å", "Na6": "6 Sb at 3.23 to 3.49 Å and 5 Na at 3.36 to 3.73 Å", "Tl": "1 Tl at 2.92 Å, 4 Sb (1 at 2.94, 2 at 3.03 and 1 at 3.65 Å) and 7 Na at 3.14 to 3.86 Å", "Sb1": "1 Tl at 2.94 Å and 8 Na at 3.11 to 3.27 Å", "Sb2 and Sb4": "1 Sb at 2.99 to 3.03 Å, 1 Tl at 3.03 Å and 8 Na at 3.13 to 3.67 Å", "Sb3": "2 Sb at 2.99 and 3.03 Å, 7 Na at 3.19 to 3.48 Å and 1 Tl at 3.65 Å"}, "lowest_mixture_of_other_formulas": [{"formula": "NaSb", "space_group": "P2_1/c", "share_of_atoms": 0.455, "formation_energy_eV_per_atom": -0.437, "structure_is_from": "the Materials Project"}, {"formula": "Na2TlSb", "space_group": "Pmmn", "share_of_atoms": 0.364, "formation_energy_eV_per_atom": -0.415, "structure_is_from": "OQMD"}, {"formula": "Na3Sb", "space_group": "P6_3/mmc", "share_of_atoms": 0.182, "formation_energy_eV_per_atom": -0.56, "structure_is_from": "the Materials Project"}], "energy_above_that_mixture_meV_per_atom": 61}, "measured": ["The calculation began from the structure of COD 4344122 (Li et al., Inorganic Chemistry 42, 3036, 2003).", "Measured: volume 28.59 Å³/atom (diffraction)."], "notes_on_the_results": {"notes": ["DFT reaches this structure both by itself and after a learned potential has taken the relaxation's first steps. No distortion of lower symmetry was looked for, except any that an order of spins or orbitals brings, so the crystal may be unstable against one.", "The states at the Fermi level are averaged over about 0.1 eV. Its bands overlap so little that this average may be what gives it most of them, so they and the Sommerfeld coefficient are only rough.", "The crystal's relaxation moved far from the starting structure.", "No moments survive from a start with parallel spins.", "It has no gap, as the valence and conduction bands overlap, by at least 0.14 eV.", "With spin–orbit coupling it has no gap, as the valence and conduction bands overlap by at least 0.05 eV. Without it there is none, as they overlap by at least 0.14 eV. The two overlaps come from different k-points, so a change in them needn't all be the coupling's.", "Its bands, in r²SCAN+rVV10, touch or overlap only slightly, and that functional can close a real gap."], "on_the_method": {"known_error": "On compounds with a large volume per atom in our tests, it missed measured formation enthalpies by 0.06 eV per atom and volumes by 1.7% on average. Its competing phases and elements may have used any of our builds. Put on one zero, their energies agreed within 0.13 meV per atom in nine of ten, but about one magnetic run in fifty ended in another state."}}, "run_times": {"relaxation_and_ground_state": ["The learned potential PET-MAD, first guess at the structure, which DFT may not use (44 atoms): 18 s on 4 vCPUs (AMD EPYC).", "r²SCAN+rVV10 single point, 5 runs (44 atoms): from 15 s (30 k-points, light settings) to 42 s (80 k-points) on 16 vCPUs (AMD EPYC), summing to 2.5 min.", "r²SCAN+rVV10 relaxation, 2 runs (44 atoms): 27 s (15 k-points, 7 steps) and 71 s (48 k-points, 11 steps) on 16 vCPUs (AMD EPYC).", "r²SCAN+rVV10 single point with band energies, 3 runs (44 atoms, 48 k-points): from 43 s (bands at 29 k-points) to 76 s (bands at 45 k-points) on 16 vCPUs (AMD EPYC), summing to 3.2 min.", "r²SCAN+rVV10 single point with density of states (44 atoms, 24 k-points, 192-point k-mesh for the density of states): 2.4 min on 16 vCPUs (AMD EPYC).", "r²SCAN+rVV10+SOC single point with density of states (44 atoms, 24 k-points, 192-point k-mesh for the density of states): 54 min on 16 vCPUs (AMD EPYC).", "r²SCAN+rVV10+SOC single point with band energies (44 atoms, 24 k-points, bands at 14 k-points): 1.9 min on 16 vCPUs (AMD EPYC).", "Together these used 17 vCPU-hours."]}}